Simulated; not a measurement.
{"formula": "La2ScGe2", "space_group": "P4/mbm", "property": "a calculation that gave no result", "of": {"calculation": "magnetocrystalline anisotropy", "settings": {"functional": "r2SCAN", "self-consistent": false}}, "method": {"name": "magnetocrystalline anisotropy, for the crystal as relaxed in r²SCAN", "program": "dft"}, "caution": "The crystal's structure or ground state is in some doubt; see the notes after the results.", "structure": {"cell": {"a": 7.587, "c": 4.561}, "sites": [["La", "4g", 0.1754, 0.6754, 0], ["Sc", "2b", 0, 0, 0.5], ["Ge", "4h", 0.3756, 0.8756, 0.5]], "relaxed_in": "r²SCAN", "starting_structure": "a calculated one from the Alexandria database"}, "ground_state": {"method": "r²SCAN", "program": "dft", "energy_above_hull_meV_per_atom": 61, "magnetic_order": "ferromagnetic"}, "notes_on_the_results": {"notes": ["The anisotropy is not settled, since the spins' response to spin–orbit coupling could not be solved.", "The remaining notes are on the crystal's structure and ground state.", "DFT often gives a metal weak moments that the real one lacks, so this one's may not be real."]}, "run_times": {"this_calculation": ["r²SCAN single point with force-theorem magnetic anisotropy, stopped by an error (10 atoms, 200 k-points, spin-polarised): 50 s on 16 vCPUs (Intel Xeon)."]}}